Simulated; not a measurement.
{"material": "amorphous SiO₂/largely crystalline HfO₂ with an oxide layer of 50% In and 50% Ti", "family": "dipole layers between amorphous silica and largely crystalline hafnia", "design": {"dopant": "In", "codopant": "Ti", "share": 50}, "added_cations_1e14_per_cm2": {"In": 3.63, "Ti": 3.63}, "method": "Learned potentials made this structure. NEP89 quenched the two films, and PET-MAD relaxed them, and then, with every mass set to 25 u, melted the middle of the stack at 5000 K, held it at 3200 K for 4.5 ps, cooled it to 1400 K in 9 ps and then to 100 K, and relaxed it. r²SCAN at 500 eV (PAW, Γ point, dipole correction) then relaxed it for up to 12 steps, towards 0.12 eV/Å. Atoms tagged 0 stayed where the potentials put them, and those tagged 2 moved as one body. The undoped stacks' and crystalline oxides' values were calculated beforehand in the DFT code, with the same PAW files. A threshold shift is the vacuum step of a blank, which is the same stack with a layer of HfO₂, less this stack's.", "check_against_measurements": "This method missed its check: for six elements, differences between mean shifts were 0.32 V off, where 0.25 was allowed and predicting no change gives 0.44. That supports a large change's direction, and not its size. The other quantities are unchecked. No measured shift was compared for In. Measured with Ti alone, in other stacks: about +0.25 V for 1 nm of its oxide (Maeng et al., Applied Physics Letters 96, 082905, 2010).", "limits": "There is no silicon channel, gate metal or fixed charge, and the layer was put at the interface by hand. The potentials have no explicit long-range electrostatics. PET-MAD's energies favour large dipoles more than r²SCAN's do, so it probably exaggerates differences between layers. The slab's free faces can set its gap. The melt's height is fixed by an assumed volume for each oxide, which the added thickness mostly repeats.", "note": "This is one small glass. Its step scatters from glass to glass by 0.6 to 1.2 V, depending on the layer, so only the mean of many is a prediction. A state's shares are as the DFT code divides it among the atoms, and another division would give other shares.", "zero_of_the_shifts": "The blank only adds HfO₂ to HfO₂, which should shift nothing, yet its vacuum step lies 0.26 ± 0.05 V from that of the stack with no layer, for an unknown cause. So the zero of these shifts is unsure by about that much, and those from the blank were mostly more negative than the measured ones. This layer's mean shift is negative from the blank and positive from the stack with no layer, so the calculation doesn't show which way it moves a threshold.", "threshold_shift_of_all_cells_V": {"mean": -0.048, "standard_error": 0.059, "cells": 126, "mean_from_the_stack_with_no_layer": 0.223}, "r2SCAN": {"vacuum_step_hafnia_less_silica_eV": -2.36, "slab_gap_eV": 2.828, "highest_filled_state_shares": {"O": 0.95, "Si": 0.03, "Hf": 0.0, "In": 0.02, "Ti": 0.0}, "lowest_empty_state_shares": {"O": 0.19, "Si": 0.0, "Hf": 0.03, "In": 0.01, "Ti": 0.76}, "threshold_shift_V": 0.465, "largest_force_left_eV_per_angstrom": 0.052, "dopants": {"In": {"effective_coordination_number": 4.39, "oxygen_bond_angstrom": 2.121, "share_of_its_oxygens_on_Si": 0.5, "share_of_its_oxygens_on_Hf": 0.5}, "Ti": {"effective_coordination_number": 5.33, "oxygen_bond_angstrom": 1.957, "share_of_its_oxygens_on_Si": 0.17, "share_of_its_oxygens_on_Hf": 0.78}}, "Si_O_Si_bridges": 43, "oxygens_on_one_Si": 11, "O_O_bonds": 0}, "structure_from_the_learned_potentials": {"cell_angstrom": [10.5, 10.5, 29.0], "elements": "O O O O Si Si O Si Si Si Si O O Si O O O O Si O O O Si O O O Si Si O Si Si Si Si O O O O Si O O O Si O Si O O O O Si O O O O O O Si Si O Si O O O O O Si O O O O Si O O Hf O O O O O O O O O O O O O O Hf O Hf O Hf O O Hf O O O O O Hf Hf O Hf O O O O O Hf O Hf Hf Hf O Hf O Hf O Hf O O O O O O Hf Hf Hf O Hf O O O Hf Hf Hf O O O O Hf Hf O O O In In O O O O In In Ti Ti O O Ti Ti O O O O O O", "tags": "1110011010111111010010010010010001010111011110111000001101001110101001011121111211222112221122121211212122222221122212121212111222121121211211121111111111111111111111", "positions_angstrom": [[2.008, 3.896, 11.002], [6.577, 7.795, 18.375], [9.285, 3.466, 14.524], [1.158, 9.436, 7.347], [10.282, 9.322, 8.153], [6.567, 5.278, 12.568], [5.94, 2.515, 19.963], [3.871, 9.848, 6.661], [1.474, 3.7, 9.469], [7.702, 5.45, 6.613], [3.058, 0.768, 9.184], [1.011, 3.543, 13.602], [3.22, 5.166, 15.332], [0.289, 10.023, 13.483], [2.667, 6.668, 13.257], [6.391, 1.472, 11.651], [6.388, 6.367, 6.413], [1.871, 10.043, 13.084], [8.786, 3.986, 9.006], [4.925, 8.612, 6.491], [10.391, 4.141, 9.356], [4.45, 1.598, 8.983], [5.206, 7.167, 7.174], [4.463, 10.39, 12.614], [5.641, 7.363, 8.739], [8.546, 9.056, 5.573], [4.172, 6.734, 12.648], [4.771, 2.083, 7.469], [7.656, 3.997, 5.878], [2.445, 6.518, 14.883], [1.164, 9.407, 5.735], [3.706, 4.853, 8.069], [9.131, 0.048, 5.976], [4.804, 4.965, 9.278], [3.899, 6.18, 7.134], [8.04, 3.376, 10.345], [9.299, 10.493, 7.606], [7.896, 2.008, 11.265], [0.39, 2.047, 11.916], [4.246, 7.012, 11.03], [9.624, 7.906, 7.693], [9.172, 9.846, 10.757], [0.869, 6.369, 15.366], [5.926, 0.537, 12.915], [2.755, 0.162, 10.636], [0.422, 7.996, 5.327], [1.936, 2.114, 9.006], [6.581, 5.926, 10.991], [5.34, 6.329, 9.992], [3.931, 3.467, 7.238], [6.352, 2.299, 7.337], [4.395, 0.877, 6.426], [0.125, 0.099, 5.27], [2.744, 9.601, 5.476], [6.994, 9.922, 13.298], [2.981, 0.374, 12.231], [9.46, 7.758, 6.057], [9.882, 9.867, 12.2], [7.792, 2.586, 6.684], [8.871, 6.288, 5.837], [7.011, 3.797, 12.892], [4.954, 5.328, 12.926], [5.1, 7.833, 13.44], [8.246, 1.367, 5.694], [1.716, 2.941, 12.255], [8.867, 2.793, 7.895], [8.625, 2.011, 12.763], [2.251, 5.004, 8.768], [7.91, 5.144, 8.218], [10.132, 2.48, 13.386], [3.472, 9.816, 8.249], [10.398, 9.478, 9.731], [2.085, 2.893, 18.05], [5.828, 9.585, 19.765], [1.55, 9.582, 23.728], [5.826, 5.942, 19.696], [3.084, 7.811, 15.623], [6.41, 0.956, 18.116], [10.262, 8.856, 14.47], [6.792, 6.084, 23.73], [1.395, 0.994, 18.37], [3.86, 2.519, 16.755], [1.864, 7.832, 21.911], [9.608, 9.587, 23.678], [9.604, 6.091, 23.685], [6.151, 9.494, 16.449], [8.573, 2.606, 20.13], [5.645, 0.834, 23.299], [4.395, 4.341, 21.718], [8.237, 6.087, 22.208], [8.431, 9.51, 20.028], [4.848, 7.743, 19.652], [4.395, 0.834, 21.713], [7.12, 4.336, 21.915], [7.288, 5.836, 17.964], [7.119, 0.835, 21.914], [3.281, 6.016, 20.153], [4.351, 6.094, 23.676], [6.13, 4.029, 18.065], [8.608, 4.06, 18.072], [5.649, 4.336, 23.302], [4.673, 0.74, 19.553], [7.119, 7.836, 21.917], [4.747, 4.233, 19.669], [1.868, 0.834, 21.911], [9.647, 0.836, 21.724], [9.606, 2.585, 23.679], [6.794, 9.586, 23.73], [1.865, 4.338, 21.905], [2.983, 9.583, 22.194], [4.352, 9.587, 23.668], [10.264, 0.989, 19.712], [4.7, 4.372, 16.336], [0.402, 0.834, 23.305], [9.646, 4.338, 21.726], [5.644, 7.835, 23.303], [0.636, 2.857, 19.715], [0.403, 4.334, 23.306], [8.562, 6.174, 19.768], [0.4, 7.833, 23.309], [3.242, 9.696, 20.079], [1.549, 6.08, 23.729], [0.646, 6.206, 19.975], [1.549, 2.588, 23.722], [3.444, 4.666, 18.097], [3.344, 2.545, 19.824], [10.217, 7.952, 16.243], [2.985, 6.085, 22.197], [8.235, 9.586, 22.207], [4.352, 2.586, 23.667], [9.955, 4.491, 19.586], [6.793, 2.585, 23.726], [0.614, 2.726, 16.54], [5.788, 1.469, 14.278], [8.237, 2.585, 22.205], [9.83, 7.964, 19.558], [2.984, 2.587, 22.192], [0.864, 7.635, 17.977], [8.952, 6.252, 16.635], [9.647, 7.832, 21.724], [0.577, 9.562, 19.733], [2.096, 9.518, 18.242], [10.02, 1.068, 16.369], [4.394, 7.834, 21.715], [0.018, 1.008, 14.256], [8.196, 1.449, 15.676], [7.198, 8.121, 12.459], [10.223, 4.622, 16.0], [5.779, 6.156, 16.54], [7.498, 6.345, 13.361], [8.6, 0.824, 10.41], [3.83, 0.062, 17.776], [5.208, 0.874, 16.263], [5.168, 7.919, 15.568], [7.238, 9.494, 18.347], [2.07, 6.199, 18.724], [8.051, 8.705, 10.728], [0.593, 9.822, 16.682], [7.417, 2.722, 14.46], [7.382, 2.536, 18.695], [2.963, 1.966, 12.579], [8.888, 8.631, 17.74], [0.936, 4.758, 17.982], [3.331, 7.704, 18.332], [9.008, 1.088, 18.173], [6.387, 3.65, 15.541]]}, "structure_after_r2SCAN": {"cell_angstrom": [10.5, 10.5, 29.0], "elements": "O O O O Si Si O Si Si Si Si O O Si O O O O Si O O O Si O O O Si Si O Si Si Si Si O O O O Si O O O Si O Si O O O O Si O O O O O O Si Si O Si O O O O O Si O O O O Si O O Hf O O O O O O O O O O O O O O Hf O Hf O Hf O O Hf O O O O O Hf Hf O Hf O O O O O Hf O Hf Hf Hf O Hf O Hf O Hf O O O O O O Hf Hf Hf O Hf O O O Hf Hf Hf O O O O Hf Hf O O O In In O O O O In In Ti Ti O O Ti Ti O O O O O O", "tags": "1110011010111111010010010010010001010111011110111000001101001110101001011121111211222112221122121211212122222221122212121212111222121121211211121111111111111111111111", "positions_angstrom": [[2.079, 3.974, 10.956], [6.656, 8.184, 18.298], [9.319, 3.726, 14.439], [1.158, 9.436, 7.347], [10.282, 9.322, 8.153], [6.573, 5.414, 12.547], [6.048, 2.942, 19.9], [3.871, 9.848, 6.661], [1.48, 3.704, 9.454], [7.702, 5.45, 6.613], [3.061, 0.773, 9.176], [1.068, 3.732, 13.55], [3.266, 5.516, 15.315], [0.315, 10.266, 13.453], [2.692, 6.911, 13.203], [6.444, 1.526, 11.647], [6.388, 6.367, 6.413], [1.9, 10.2, 13.109], [8.786, 3.986, 9.006], [4.925, 8.612, 6.491], [10.393, 4.124, 9.364], [4.45, 1.598, 8.983], [5.206, 7.167, 7.174], [4.495, 10.52, 12.672], [5.641, 7.363, 8.739], [8.546, 9.056, 5.573], [4.198, 6.883, 12.604], [4.771, 2.083, 7.469], [7.656, 3.997, 5.878], [2.488, 6.847, 14.828], [1.164, 9.407, 5.735], [3.706, 4.853, 8.069], [9.131, 0.048, 5.976], [4.798, 4.971, 9.286], [3.899, 6.18, 7.134], [8.02, 3.446, 10.344], [9.299, 10.493, 7.606], [7.931, 2.085, 11.25], [0.409, 2.23, 11.877], [4.246, 7.07, 10.987], [9.624, 7.906, 7.693], [9.215, 9.959, 10.734], [0.915, 6.703, 15.311], [5.965, 0.654, 12.939], [2.804, 0.204, 10.656], [0.422, 7.996, 5.327], [1.933, 2.108, 9.014], [6.582, 5.992, 10.97], [5.33, 6.347, 9.975], [3.931, 3.467, 7.238], [6.352, 2.299, 7.337], [4.395, 0.877, 6.426], [0.125, 0.099, 5.27], [2.744, 9.601, 5.476], [7.0, 10.032, 13.403], [3.024, 0.488, 12.233], [9.46, 7.758, 6.057], [9.925, 10.079, 12.17], [7.792, 2.586, 6.684], [8.871, 6.288, 5.837], [7.001, 3.926, 12.859], [4.969, 5.483, 12.952], [5.149, 7.992, 13.359], [8.246, 1.367, 5.694], [1.764, 3.077, 12.228], [8.867, 2.793, 7.895], [8.658, 2.17, 12.745], [2.251, 5.004, 8.768], [7.91, 5.144, 8.218], [10.165, 2.703, 13.333], [3.472, 9.816, 8.249], [10.418, 9.518, 9.727], [2.16, 3.317, 17.961], [5.929, 10.014, 19.65], [1.669, 10.029, 23.646], [5.929, 6.363, 19.624], [3.126, 8.168, 15.523], [6.48, 1.396, 18.021], [10.24, 9.14, 14.452], [6.912, 6.531, 23.649], [1.48, 1.412, 18.283], [3.894, 2.926, 16.712], [1.984, 8.279, 21.829], [9.727, 10.034, 23.596], [9.723, 6.538, 23.604], [6.18, 9.854, 16.435], [8.685, 3.059, 20.056], [5.764, 1.281, 23.218], [4.514, 4.788, 21.636], [8.356, 6.534, 22.127], [8.548, 9.945, 19.958], [4.939, 8.171, 19.567], [4.514, 1.281, 21.631], [7.24, 4.783, 21.833], [7.361, 6.24, 17.882], [7.238, 1.282, 21.833], [3.406, 6.467, 20.074], [4.47, 6.541, 23.594], [6.206, 4.444, 17.991], [8.684, 4.463, 17.99], [5.768, 4.783, 23.221], [4.761, 1.176, 19.475], [7.238, 8.283, 21.836], [4.839, 4.667, 19.592], [1.987, 1.281, 21.829], [9.766, 1.283, 21.643], [9.726, 3.032, 23.598], [6.913, 10.033, 23.649], [1.984, 4.785, 21.824], [3.102, 10.03, 22.113], [4.471, 10.034, 23.586], [10.369, 1.414, 19.636], [4.785, 4.747, 16.271], [0.521, 1.281, 23.224], [9.765, 4.785, 21.644], [5.764, 8.282, 23.222], [0.74, 3.284, 19.644], [0.522, 4.782, 23.225], [8.677, 6.605, 19.678], [0.519, 8.28, 23.227], [3.357, 10.131, 20.006], [1.668, 6.528, 23.647], [0.762, 6.619, 19.928], [1.669, 3.035, 23.64], [3.529, 5.095, 18.037], [3.449, 2.969, 19.749], [10.289, 8.295, 16.213], [3.104, 6.532, 22.116], [8.354, 10.033, 22.125], [4.471, 3.033, 23.585], [10.056, 4.916, 19.5], [6.912, 3.032, 23.645], [0.658, 3.119, 16.482], [5.839, 1.671, 14.235], [8.356, 3.032, 22.124], [9.904, 8.41, 19.494], [3.103, 3.034, 22.111], [0.951, 8.037, 17.93], [9.017, 6.623, 16.566], [9.766, 8.28, 21.643], [0.683, 9.987, 19.656], [2.178, 9.931, 18.163], [10.107, 1.421, 16.316], [4.513, 8.281, 21.633], [0.079, 1.258, 14.221], [8.268, 1.691, 15.625], [7.234, 8.259, 12.474], [10.245, 4.965, 15.886], [5.879, 6.524, 16.43], [7.53, 6.46, 13.333], [8.649, 0.933, 10.374], [3.905, 0.478, 17.704], [5.252, 1.272, 16.218], [5.213, 8.29, 15.469], [7.275, 9.888, 18.206], [2.153, 6.616, 18.659], [8.075, 8.836, 10.755], [0.694, 10.193, 16.614], [7.456, 2.93, 14.416], [7.474, 2.956, 18.626], [2.986, 2.078, 12.568], [8.957, 9.046, 17.659], [1.014, 5.181, 17.912], [3.43, 8.132, 18.245], [9.104, 1.53, 18.114], [6.402, 3.842, 15.511]]}, "run_times": ["melt and quench of 2 cells with the learned potential PET-MAD, 64 runs (166 atoms): 2,006 to 6,057 s each on 4 vCPUs (AMD EPYC, Intel Xeon).", "r²SCAN relaxation, 127 runs (166 atoms): 87 to 971 s each on 16 vCPUs (AMD EPYC, Intel Xeon).", "HSE06 single point, 4 runs (166 atoms): 554 to 1,938 s each on 16 vCPUs (AMD EPYC, Intel Xeon)."]}